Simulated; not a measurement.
{"formula": "Ca2(CO3)F2", "space_group": "Pbcn", "property": "band gap", "method": {"name": "HSE06, without phonons or spin–orbit coupling, but for the values that name the coupling", "program": "dft"}, "notes": ["HSE06's band edges were sought on its k-mesh, at points where the ground state's bands lie at or near their edges, and where its own levels pointed to a narrower gap. So a place that symmetry doesn't fix is usually taken from those bands, and is only rough.", "Coordinates of k are in the reciprocal axes of the conventional cell."], "structure": {"cell": {"a": 7.618, "b": 7.537, "c": 6.494}, "sites": [["Ca", "8d", 0.1759, 0.1613, 0.0344], ["C", "4c", 0, 0.5281, 0.25], ["O", "4c", 0, 0.6998, 0.25], ["O", "8d", 0.1329, 0.4446, 0.1785], ["F", "8d", 0.1199, 0.1211, 0.3979]], "relaxed_in": "r²SCAN", "starting_structure": "a measured one from the Crystallography Open Database"}, "values": {"band_gap_eV": 7.39, "gap_type": "indirect, but nearly direct", "valence_top_at": "near k = (0, 0.42, 0)", "conduction_bottom_at": "Γ", "least_direct_gap_eV": 7.42, "least_direct_gap_at": "Γ", "band_gap_with_spin_orbit_eV": 7.39}, "ground_state": {"method": "r²SCAN", "program": "dft", "energy_above_hull_meV_per_atom": 10, "band_gap_eV": 6.01, "magnetic_order": "none"}, "notes_on_the_results": {"notes": ["Spin–orbit coupling doesn't change the gap in r²SCAN on this structure, and so is taken not to change HSE06's."], "on_the_method": {"known_error": "In our tests on 19 crystals other than halides to which it gave over 6 eV, HSE06 missed the measured gap, mostly an edge of absorption, by 0.65 eV on average, and was usually too narrow."}}, "run_times": {"this_property": ["HSE06 single point with band energies (32 atoms, 3×3×3 k-mesh, bands at 2 k-points): 27 s on 16 vCPUs (AMD EPYC).", "r²SCAN+SOC single point with band energies (32 atoms, 36 k-points, with a search for the band edges over many further k-points): 25 s on 16 vCPUs (AMD EPYC).", "Together these used 14 vCPU-minutes.", "Of these, the runs added for a study of the band edges with spin–orbit coupling (methods run: r²SCAN+SOC) used 6.7 vCPU-minutes.", "A calculation may also rest on runs that weren't added for it."]}}